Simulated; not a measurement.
{"material": "amorphous C₈₅B₁₅ at 3.274 g/cm³", "nominal_atomic_percent": {"B": 15.0, "C": 85.0}, "how_its_cells_were_made": "Learned potentials (NEPs) cooled 6 melts of about 100 atoms (starting temperature 5600 to 6400 K) at 12 to 56 K/ps, at the stated density. Of several coolings of each, the amorphous one of lowest energy was annealed by the learned potential PET-MAD. The amorphous ones were 6 from NEP89. VASP, in r²SCAN+rVV10 without spin, then relaxed each glass's atoms at 0 K. Springs hindered gas molecules from forming while it was hot. The density is an input. So fast a quench leaves far more dangling bonds than a real film has, and the composition may really crystallise or unmix.", "cell": "Number 6 of 6. One cell's values scatter about the glass's.", "atoms_in_the_cell": {"B": 14, "C": 83}, "structure": {"method": "A learned potential's quench, last relaxed in r²SCAN+rVV10 by our DFT code.", "cubic_cell_side_angstrom": 8.351, "positions_angstrom": {"B": [[3.59, 4.9, 6.24], [8.03, 3.46, 6.68], [6.07, 5.74, 5.94], [4.04, 0.36, 6.05], [6.67, 2.16, 6.63], [2.9, 5.77, 3.86], [4.84, 1.24, 2.04], [2.17, 2.27, 3.15], [5.82, 3.36, 2.91], [7.39, 7.21, 4.55], [1.98, 6.14, 0.89], [3.95, 2.16, 0.71], [5.82, 3.1, 7.83], [1.51, 7.49, 3.14]], "C": [[2.16, 3.51, 0.77], [2.23, 7.26, 7.03], [1.41, 4.78, 5.66], [3.89, 7.82, 3.64], [6.11, 4.53, 4.91], [4.4, 2.65, 5.4], [7.2, 4.52, 1.48], [4.62, 7.82, 8.23], [4.56, 1.6, 4.29], [5.14, 4.49, 7.9], [4.71, 2.35, 3.04], [6.96, 5.84, 2.28], [0.04, 4.7, 0.54], [6.58, 2.04, 4.89], [1.31, 4.75, 2.8], [7.3, 3.22, 2.43], [1.94, 3.58, 4.98], [7.57, 4.61, 4.47], [5.55, 5.78, 7.47], [3.55, 3.49, 1.32], [1.31, 3.51, 3.58], [1.37, 4.7, 1.38], [0.09, 2.16, 0.38], [1.7, 6.01, 4.87], [1.25, 0.02, 4.44], [3.78, 7.42, 6.89], [1.72, 2.26, 5.64], [6.17, 1.0, 1.27], [0.08, 0.84, 3.92], [4.59, 4.51, 0.95], [2.44, 2.23, 6.94], [2.19, 4.83, 6.96], [5.52, 6.99, 5.27], [4.66, 5.94, 1.46], [3.5, 3.18, 2.81], [5.5, 5.93, 2.8], [5.99, 3.97, 0.77], [7.98, 2.01, 4.64], [1.09, 7.58, 0.82], [1.76, 5.99, 7.69], [3.49, 3.82, 5.08], [1.35, 7.32, 5.63], [8.14, 3.37, 3.73], [0.93, 6.02, 3.5], [2.98, 7.04, 2.94], [8.14, 0.73, 2.42], [4.78, 1.91, 7.84], [0.1, 5.92, 7.94], [4.47, 6.22, 6.33], [3.47, 0.83, 1.55], [5.84, 0.87, 4.55], [3.41, 8.01, 0.71], [7.5, 1.92, 1.57], [5.25, 7.16, 3.74], [3.32, 6.67, 1.52], [3.9, 1.86, 6.63], [1.77, 1.24, 7.86], [7.91, 5.91, 6.59], [2.05, 1.27, 1.96], [0.25, 3.5, 8.04], [8.24, 4.71, 5.82], [5.6, 0.05, 5.79], [5.84, 3.12, 5.36], [6.47, 0.53, 6.97], [0.23, 2.11, 6.07], [6.85, 8.28, 2.13], [7.84, 8.23, 7.24], [1.08, 0.1, 2.01], [2.11, 8.19, 8.2], [3.52, 0.57, 4.51], [5.56, 0.67, 8.17], [6.37, 8.14, 3.6], [1.56, 2.06, 0.82], [3.76, 4.42, 3.75], [5.51, 6.69, 0.4], [7.76, 5.9, 3.65], [8.1, 7.25, 0.19], [2.13, 1.24, 4.5], [6.94, 7.03, 1.24], [8.18, 7.27, 6.01], [5.26, 4.67, 3.59], [1.93, 3.57, 7.66], [0.31, 1.18, 7.41]]}}, "density": {"method": "It's an input.", "g_per_cm3": 3.27}, "pressure": {"method": "The static pressure at that density, in r²SCAN+rVV10 by our DFT code.", "known_error": "It was within 1.5 GPa of VASP's in 19 films. It depends on the quench, and isn't a prediction of a deposited film's stress.", "caution": "Some of these results are doubtful; see the notes after them.", "gpa": 18.2, "notes_on_the_results": {"caution": ["At this density the quenched network is strongly compressed, so the values below aren't those of a film that is free of stress."]}}, "thermal_conductivity": {"method": "Calculated by the harmonic theory of Allen and Feldman, in r²SCAN+rVV10 without spin, by our plane-wave PAW DFT code. That relaxed the cell's atoms again at its volume, to 0.003 eV/Å, and found its force constants by perturbation theory, at 500 eV and the k-point (¼, ¼, ¼). They were interpolated to 4×4×4 wavevectors, with the long-ranged forces of the Born charges. A mode's diffusivity sums its couplings to the others by the heat flux, and we gave that sum's delta function a Gaussian's standard deviation of 3.1 meV, which is four spacings of the lower half of the modes. The modes have Bose–Einstein statistics, and the structure is frozen at every temperature. Anharmonicity, the long free paths of sound waves, any electrons' heat and a film's interfaces are left out.", "known_error": "It failed its check, and can read far too low. For 17 films of silicon nitride, silicon and carbon at room temperature, it gave a median 0.7 of the measured value, and 0.4 to 1.0 for eight in ten. It told them apart no better than one constant does. Hydrogenated silicon came out at a third of the measured value, and a bulk diamond-like carbon at under a tenth. Three carbon films read 0.8 to 1.5 at room temperature, and 0.4 to 0.9 at 100 K.", "cautions": ["Some of these results are doubtful; see the notes after them."], "at_300_k_w_per_m_k": 2.45, "along_x_y_and_z_at_300_k_w_per_m_k": [2.1, 2.86, 2.38], "by_temperature_w_per_m_k": {"100 K": 0.441, "150 K": 0.922, "200 K": 1.46, "250 K": 1.99, "300 K": 2.45, "400 K": 3.16, "500 K": 3.64, "600 K": 3.96}, "notes_on_the_results": {"cautions": ["In this cell, halving or doubling the Gaussian changes the value at 300 K by 14%.", "In this cell, halving or doubling the Gaussian changes the value at 100 K by 45%."]}}, "dielectric_response": {"method": "Perturbation theory in r²SCAN+rVV10 by our DFT code, on a shifted 2×2×2 mesh, with the ions' part from the harmonic modes at Γ. One soft mode can dominate that part in a cell.", "known_error": "These weren't checked against measurements, and defect levels in a quenched cell's gap can inflate them. In 16 cells the electronic constant was a median 7% above that of a method in VASP, and the static one 11%.", "electronic_dielectric_constant": 11.1, "static_dielectric_constant": 15.5, "mean_born_charges_e": {"B": 1.31, "C": -0.22}}, "run_times": ["r²SCAN+rVV10 relaxation, perturbation theory with a field and Allen–Feldman sums in our DFT code (97 atoms): 244 s on 16 vCPUs (AMD EPYC)."]}